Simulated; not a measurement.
{"formula": "LaFe4Sb12", "space_group": "Im-3", "property": "the elastic constants, and the bulk, shear and Young's moduli", "method": {"name": "small strains, starting from the crystal as relaxed in r²SCAN+D3", "program": "our DFT code", "run_in": "r²SCAN+D3", "as_run": ["Our DFT code strained the relaxed crystal, in r²SCAN+D3."], "in_general": "The cell is strained slightly along each independent direction, its atoms are relaxed, and the elastic constants are read from the stresses, in the ground state's own method and magnetic order. The moduli are Hill's means for a dense polycrystal at 0 K. They say how a perfect crystal gives at first, and nothing of when it yields or breaks. Our DFT code, VASP or ABINIT gives the forces and stresses, and our own scripts fit the constants to them. Outside our DFT code they also relax the atoms, and they correct VASP's stress for its cutoff."}, "notes": ["Our DFT code strained the relaxed crystal, in r²SCAN+D3."], "structure": {"cell": {"a": 9.108}, "sites": [["La", "2a", 0, 0, 0], ["Fe", "8c", 0.25, 0.25, 0.25], ["Sb", "24g", 0, 0.1616, 0.3365]], "relaxed_in": "r²SCAN+D3", "starting_structure": "a calculated one from the Materials Project"}, "values": {"bulk_modulus_in_GPa": 86, "shear_modulus_in_GPa": 68, "Young's_modulus_in_GPa": 161}, "notes_on_the_results": {"notes": ["Elastic constants in GPa (atoms relaxed under strains of about 2%): C₁₁ = 205, C₁₂ = 25.8, C₄₄ = 55.9.", "A polycrystal, by Hill's mean: bulk modulus 85.6 GPa, shear modulus 67.6 GPa, Young's modulus 161 GPa, Poisson's ratio 0.19."]}, "run_times": {"this_calculation": ["Our DFT code, r²SCAN+D3 relaxation in a fixed cell for the elastic constants, 2 runs (34 atoms, 7×7×7 k-mesh, spin-polarised, 6 steps): 16 to 24 min each on 32 vCPUs (AMD EPYC).", "Our DFT code, r²SCAN+D3 relaxation in a fixed cell for the elastic constants (34 atoms, 7×7×7 k-mesh, spin-polarised, 3 steps): 4.1 min on 16 vCPUs (AMD EPYC).", "Together these used 22 vCPU-hours."]}}